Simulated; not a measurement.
{"formula": "Mg5ZnIn4", "space_group": "P4/mmm", "property": "Bader charges", "method": {"name": "r²SCAN, with Bader's analysis of the density", "program": "our DFT code", "known_error": "In our tests on over 100 crystals, our DFT code's and VASP's mean charges of an element differed by 0.01 e in the median, and by about 0.3 e at most, in perchlorates, where our DFT code's match a calculation with all the electrons."}, "notes": ["Sites are numbered by element in the order of the structure's list, and are given only where an element's atoms differ by 0.05 e or more.", "A Bader charge is not an oxidation state: in a salt it's usually smaller, and in an alloy it also counts how the atoms share the space.", "Our own script averages the atoms' charges, and gives any maximum of the density on a bond between two like atoms of a non-metal or metalloid to those atoms.", "Electrons between the atoms, as in an electride, count as an atom's unless the density has a maximum there."], "caution": "The crystal's structure or ground state is in some doubt; see the notes after the results.", "structure": {"cell": {"a": 3.185, "c": 21.337}, "sites": [["Mg", "1a", 0, 0, 0], ["Mg", "2g", 0, 0, 0.208], ["Mg", "2g", 0, 0, 0.4181], ["Zn", "1d", 0.5, 0.5, 0.5], ["In", "2h", 0.5, 0.5, 0.104], ["In", "2h", 0.5, 0.5, 0.3118]], "relaxed_in": "r²SCAN", "starting_structure": "a calculated one from the Alexandria database"}, "values": {"mean_charges_e": {"Mg": 1.44, "Zn": -1.8, "In": -1.35}, "charges_of_unlike_sites_e": {"Mg1": 1.41, "Mg2": 1.42, "Mg3": 1.48, "In1": -1.41, "In2": -1.3}, "mean_basin_volumes_Å3": {"Mg": 7.9, "Zn": 31.7, "In": 36.3}}, "ground_state": {"method": "r²SCAN", "program": "our DFT code", "energy_above_hull_meV_per_atom": 24, "magnetic_order": "none"}, "notes_on_the_results": {"notes": ["The remaining notes are on the crystal's structure and ground state.", "The crystal's relaxation moved far from the starting structure."]}, "run_times": {"this_property": ["Our DFT code, r²SCAN single point with Bader charges (10 atoms, 484 k-points): 19 s on 4 vCPUs (Intel Xeon)."]}}